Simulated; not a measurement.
{"formula": "SrPd2", "space_group": "P6_3/mmc", "property": "orbital make-up of the electronic states", "method": {"name": "r²SCAN, with Löwdin's projections of the states", "program": "our DFT code", "known_error": "In our tests on 61 crystals, our DFT code and VASP agreed within 0.05 eV on a centre and 1 point on a share nine times in ten, but another choice of orbitals often changes a share by 10 to 60% of itself, and typically moves a centre by 0.1 eV, or by 0.3 for an early metal's d and 0.7 for a metal's p."}, "notes": ["Our DFT code projects the states on free atoms' orbitals, made orthogonal by Löwdin's method, and our own script averages over energy, so counts and shares are approximate.", "A shell's centre is the mean energy of the middle 80% of its filled states, over all its element's atoms, and its marks are the means around their 10% and 90% points. Its count includes its share of the bonds, so a formally empty shell has one too.", "Energies are from the Fermi level, and states are counted down to −12 eV. A shell may have gaps between its marks, so its centre is a mean and needn't be a level. Weight in a distant band can pull a mark far out, and the centre too.", "Densities of states are of both spins, and are converged to about 5%, except beside narrow peaks and in dips. Those at the Fermi level are averaged over about 0.1 eV, so beside a steep edge they take in its tail.", "The rest of the states lies in shells that aren't named, such as most elements' outer s, or in no orbital, as between the atoms. Most metals' empty p shells aren't projected on, so their neighbours' counts and shares take in part of that weight.", "The empty d shell of Sr is projected on for the shares, and not for the counts.", "The d shell of Sr is wide enough to take in part of the neighbours' states, so its weight at the Fermi level can be too high."], "structure": {"cell": {"a": 5.544, "c": 9.15}, "sites": [["Sr", "4f", "1/3", "2/3", 0.0662], ["Pd", "2a", 0, 0, 0], ["Pd", "6h", 0.8324, 0.6648, 0.25]], "relaxed_in": "r²SCAN", "starting_structure": "a calculated one from the Alexandria database"}, "values": {"filled_shells": {"Pd 4d": {"electrons_per_atom": 9.5, "centre_eV": -2.59, "lower_mark_eV": -3.9, "upper_mark_eV": -1.1}}, "states_at_the_fermi_level_per_eV_per_atom": 0.22, "mean_states_per_eV_per_atom_in_ranges_from_the_fermi_level": {"−1.5 to 0 eV": 0.82, "−0.3 to 0 eV": 0.21, "0 to 0.3 eV": 0.3, "0 to 1.5 eV": 0.37}, "shares_at_the_fermi_level_percent": {"Pd 4d": 50, "Sr 4d": 19, "the rest": 31}, "states_at_the_fermi_level_per_eV_per_atom_of_its_element": {"Sr 4d": 0.12, "Pd 4d": 0.16}}, "ground_state": {"method": "r²SCAN", "program": "our DFT code", "energy_above_hull_meV_per_atom": 32, "magnetic_order": "none"}, "notes_on_the_results": {"notes": ["Within 1.5 eV of the Fermi level the density of states, per eV and atom and averaged over about 0.1 eV, is highest (1.58) at the lower end of that range. Within 1.5 eV of the Fermi level it is lowest (0.20) at −0.10 eV.", "The remaining notes are on the crystal's structure and ground state.", "The crystal lies 32 meV per atom above another structure of this formula, a measured one (COD 2310982) in space group Fd-3m."]}, "run_times": {"this_property": ["Our DFT code, r²SCAN single point with density of states, 2 runs (12 atoms, 256 k-points, 1,372-point k-mesh for the density of states): 26 to 33 s each on 16 vCPUs (Intel Xeon).", "Of these, the runs added for the analysis of the shells (methods run: r²SCAN) used 8.8 vCPU-minutes.", "Of these, the runs added for the analysis of the Fermi level (methods run: r²SCAN) used 6.9 vCPU-minutes.", "A calculation may also rest on runs that weren't added for it."]}}